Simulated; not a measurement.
{"formula": "CsBaRhF6", "space_group": "F-43m", "property": "spin–orbit splittings at the band edges", "method": {"name": "r²SCAN with spin–orbit coupling", "program": "dft", "known_error": "In our tests on 11 semiconductors with no atom heavier than tellurium, r²SCAN's split-off energies were typically 5% under the measured ones (in Carrier and Wei, arXiv:cond-mat/0403409), while its gaps are usually too narrow, and its spin splittings have had only one test against measurement (Sakano et al., arXiv:1205.3005)."}, "notes": ["The bands, and so the gap, were made self-consistent with spin–orbit coupling, with no atom moved.", "The remaining notes are on the crystal's structure and ground state.", "In our tests on compounds of Rh, Ir, Pd, Pt or Au with oxygen or a halogen, the gap in r²SCAN was typically 30 to 50% narrower than HSE06's, which may itself be too wide."], "values": {"r²SCAN_gap_without_the_coupling_eV": 2.77, "r²SCAN_gap_with_the_coupling_eV": 2.67, "valence_top_at": "X", "conduction_bottom_at": "X", "valence_split_off_energy_eV": 0.23, "valence_spin_splitting_meV": 0, "valence_spin_splitting_coefficient_α_eV_Å": "under 0.05", "conduction_spin_splitting_meV": 0, "conduction_spin_splitting_coefficient_α_eV_Å": "under 0.05"}, "structure": {"cell": {"a": 8.454}, "sites": [["Cs", "4a", 0, 0, 0], ["Ba", "4b", 0.5, 0.5, 0.5], ["Rh", "4c", 0.25, 0.25, 0.25], ["F", "24g", 0.0158, 0.25, 0.25]], "relaxed_in": "r²SCAN", "starting_structure": "a calculated one, made by putting other elements into a structure from the Materials Project or the Crystallography Open Database and relaxing it with the learned potential PET-OMat"}, "ground_state": {"method": "r²SCAN", "program": "dft", "energy_above_hull_meV_per_atom": 29, "magnetic_order": "none"}, "notes_on_the_results": {"notes": ["Without the coupling, the valence edge at X has three levels within 213 meV. With it, the second pair of levels there lies 193 meV lower than the first, and the third 364 meV lower. That fits one threefold level which the crystal field has split, with a split-off energy of 233 meV, though the levels' orbitals weren't examined. The coupling has the reverse of its sign in p orbitals, so papers often give this energy a minus sign.", "Without the coupling, the conduction edge isn't a threefold level that lies clear of the other bands, so it gets no split-off energy.", "Spins at the valence edge: the band's two branches lie within 1 meV of each other. Near X they have no splitting that is linear in k, or one with a coefficient under 0.05 eV Å.", "Spins at the conduction edge: the band's two branches lie within 1 meV of each other. Near X they have no splitting that is linear in k, or one with a coefficient under 0.05 eV Å."]}, "run_times": {"this_property": ["r²SCAN+SOC single point with band energies (9 atoms, 4×4×4 k-mesh, with a search for the band edges over many further k-points): 26 s on 16 vCPUs (Intel Xeon)."]}}